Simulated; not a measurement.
{"formula": "BN", "space_group": "F-43m", "property": "point defect", "of": {"defect": "C on N's site"}, "method": {"name": "HSE06 supercell at one k-point, with the atoms relaxed from where r²SCAN left them after a search in PBEsol, and corrected for its size, with r²SCAN's changes of energy in a larger supercell of 280 atoms", "program": "VASP 6.6.1, with our DFT code for the band gap and the permittivities, and pydefect 0.10.1 for the correction", "known_error": "Only two deep acceptors' levels were checked, which were 0.06 and 0.13 eV deeper than measured; it binds localised holes less deeply than our study in r²SCAN, by up to 2 eV in the widest gaps; those tests had no larger supercell and no relaxation in the hybrid."}, "notes": ["Each charge's spin was chosen in PBEsol, at a k-point that splits degenerate levels, so a higher one may be the true one. Only the nearest neighbours are listed, so longer bonds may be left out.", "The remaining notes are on the crystal's structure and ground state.", "The measured crystal that matches it was made under high pressure, and may be only metastable at normal pressure.", "A real form can lie above another if it is made at high pressure or temperature. DFT can also misrank two forms, as r²SCAN puts rutile above anatase, and hcp Co above bcc.", "The gap in r²SCAN is typically 20 to 30% too narrow, by our tests."], "caution": "Some of these results are doubtful; see the notes after them.", "values": {"host_band_gap_eV": 5.8, "stable_charges": [0, -1], "further_charges_may_be_stable": true, "transition_levels": [{"charges": "0/-1", "above_valence_band_eV": 1.1, "below_conduction_band_eV": 4.69}], "capture_of_a_carrier": {"charge_before": 0, "captures": "electron", "zero_phonon_line_eV": 4.69, "relaxation_energy_eV": 0.68, "mean_phonon_energy_meV": 138, "huang_rhys_factor": 4.9, "classical_barrier_to_nonradiative_capture_eV": 5.86, "emission_peak_if_radiative_eV": 4.01, "emission_width_at_300_K_eV": 0.73}}, "structure": {"cell": {"a": 3.61}, "sites": [["B", "4a", 0, 0, 0], ["N", "4c", 0.25, 0.25, 0.25]], "relaxed_in": "r²SCAN", "starting_structure": "a measured one from the Crystallography Open Database"}, "ground_state": {"method": "r²SCAN", "program": "our DFT code", "energy_above_hull_meV_per_atom": 59, "magnetic_order": "none"}, "notes_on_the_results": {"notes": ["Charges from +3 to −1 were calculated, in a supercell of 128 atoms whose images lie 10.2 Å apart. There, at one mean-value k-point, away from Γ, VASP relaxed 13 defect structures with PBEsol, and then, with r²SCAN, the best at each charge that the defect held. A relaxation stops, often at its first step in the second functional, once it is predicted to gain under 4 meV more in the first or 8 meV in the second, and that gain is counted. One that runs out of steps may have up to 50 meV left. The size correction (after Kumagai and Oba) uses a static permittivity of 6.9.", "VASP then relaxed the perfect cell and six of the defect's structures in HSE06, on the same lattice. The perfect cell's atoms hardly moved. The valence-band top is the perfect cell's highest level, moved by r²SCAN's step from its k-point to the true top, and the gap of 5.8 eV is HSE06's by our DFT code.", "A charge of +1 isn't counted, since its last carriers may belong to the host, and stay near the defect only in so small a cell. But it may be a real state of the defect.", "With r²SCAN, VASP also relaxed the states that are stable or nearly so in a larger supercell, of 280 atoms whose images lie 13.0 Å apart, and corrected them likewise. That changed their energies by −0.06 eV at +1, −0.03 eV at 0 and −0.03 eV at −1. HSE06 wasn't run in that cell, and its energies at those charges are given the same changes. A still larger cell might move a level by up to as much again, either way.", "As the Fermi level rises through the gap, the defect's charge seems to go from +1 to 0, then −1. (+1/0) isn't settled, and came out 0.01 eV above the valence-band top and 5.79 eV below the conduction-band bottom. (0/−1) lies 1.10 eV above the valence-band top and 4.69 eV below the conduction-band bottom.", "Counting from the valence-band top, the study from r²SCAN's energies, in the same gap, has (0/−1) at 1.31 eV. That study's energy at a charge of 0 isn't plain r²SCAN's, whose self-interaction tends to spread a carrier. The trapped hole's energy is taken from its orbital, as calculated in the same structure without that carrier.", "At a charge of −1, it has 4 B at 1.55 Å, where N had 4 B at 1.56 Å. At a charge of 0, with one unpaired electron, it has 4 B at 1.55 to 1.64 Å, where N had 4 B at 1.56 Å. At a charge of +1, with two unpaired electrons, it has 4 B at 1.58 to 1.71 Å, where N had 4 B at 1.56 Å.", "In HSE06 some of the charge is in a band at a charge of +3, so that state is left out.", "The defect's own relaxation in HSE06 gained 0.10 eV at +2, 0.11 eV at +1, 0.05 eV at 0 and 0.00 eV at −1. With self-interaction taken out, the study in r²SCAN traps a hole 1.31 eV from the valence-band top, at a charge of 0. Methods can differ by half an eV or more on such a carrier, even on one structure.", "At a charge of 0 the defect can capture an electron from the conduction-band bottom, which frees 4.69 eV. The atoms then move, by 0.5 amu^½ Å in mass-weighted distance, and give 0.68 eV to phonons, so the emission peaks at 4.01 eV. Of that relaxation, 0.17 eV is the correction for the cell's size, mostly for the ions' polarisation beyond it. The motion and its forces are only those within the cell. By the forces that set off that motion, the phonons' mean energy is 138 meV, and so the Huang–Rhys factor is 4.9. That makes the band 0.72 eV wide at half its height in the cold, and 0.73 eV at 300 K. The two states' parabolas cross 5.9 eV up, which is the classical barrier to capture without light. Any error in HSE06's gap passes into these energies. Stiff modes rule the phonons' mean energy, so the Huang–Rhys factor is a lower bound. In our one test, HSE06 put the emission of C in GaN 0.6 eV too low.", "No starting structure put a second hole into the first one's distortion, so a state with two may lie lower than any here, which would deepen its level or add one.", "HSE06 often makes so wide a gap too narrow, by a few tenths of an eV or, in the widest, by over 2 eV, so levels may lie further from one edge or both than is given, and one just inside the true gap may be missed.", "The remaining notes are on the crystal's structure and ground state.", "The crystal lies 59 meV per atom above another structure of this formula, a measured one (COD 9008997) in space group P6_3/mmc, whose strongest bonds, judged by their lengths, form layers."]}, "run_times": {"this_property": ["Our DFT code, r²SCAN single point (2 atoms, 9×9×9 k-mesh): 5 s on 4 vCPUs (AMD EPYC).", "Our DFT code, HSE06 single point with band energies (2 atoms, 432 k-points, bands at 1 k-point): 8 s on 16 vCPUs (AMD EPYC).", "Our DFT code, r²SCAN single point with band energies (2 atoms, 11×11×11 k-mesh, bands at 4 k-points): 2 s on 4 vCPUs (Intel Xeon 6975P-C).", "Our DFT code, r²SCAN DFPT Γ-point phonons, permittivity and Born charges with their ground state (2 atoms, 9×9×9 k-mesh, 9×9×9 k-mesh for the density and further k-points of its own for the field's response): 5 s on 4 vCPUs (Intel Xeon 6975P-C).", "pydefect, finite-size charge corrections, 31 runs: 2 to 4 s each on 4 vCPUs, summing to 70 s.", "Its runs, timed or not, include those on the perfect crystal, and the semilocal search for the defect's structures."]}}